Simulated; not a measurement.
{"formula": "SrPd4Sn6", "space_group": "I-42m", "property": "electric field gradients and quadrupole couplings", "method": {"name": "r²SCAN", "program": "our DFT code", "known_error": "In our tests on 74 crystals, 83 quadrupole couplings of various elements lay typically 10% from the measured ones, and within 25% four times in five, though small ones can be far off."}, "notes": ["The gradients are for atoms at rest. Vzz is the tensor's principal value of largest size. A coupling is the size of eQVzz/h, for the isotope's tabulated quadrupole moment Q (Stone, IAEA, INDC(NDS)-0833, 2021). A site's number counts its element's sites in the structure's order.", "Spin–orbit coupling is left out, which can move the gradients at and beside Sn. In our tests it moved some heavy elements' by next to nothing, and Bi's in Bi₂Se₃ by over half.", "The gradient at Pd is what is left of large parts that cancel. In our repeats of gradients over 0.3 × 10²¹ V/m² that passed our other checks, our DFT code's and VASP's sizes differed by over a quarter at 3 of 36 sites of Pd and 12 of 55 of Pt."], "caution": "Some of these results are doubtful; see the notes after them.", "values": {"sites": {"Sr": {"Vzz_1e21_V_per_m2": 6.9, "asymmetry": 0.0, "isotope": "87Sr", "quadrupole_coupling_size_MHz": 50.9, "highest_NQR_line_MHz": 8.48}, "Pd": {"Vzz_1e21_V_per_m2": -1.7, "asymmetry": 0.21, "Vzz_axis": "at 13° to its shortest bond (to Sn)", "isotope": "105Pd", "quadrupole_coupling_size_MHz": 27.1, "highest_NQR_line_MHz": 8.04}, "Sn1": {"Vzz_1e21_V_per_m2": -9.42, "asymmetry": 0.65}, "Sn2": {"Vzz_1e21_V_per_m2": -17.3, "asymmetry": 0.34}}}, "structure": {"cell": {"a": 7.076, "c": 10.058}, "sites": [["Sr", "2a", 0, 0, 0], ["Pd", "8i", 0.1679, 0.1679, 0.4068], ["Sn", "4c", 0, 0.5, 0], ["Sn", "8i", 0.1929, 0.1929, 0.6881]], "relaxed_in": "r²SCAN", "starting_structure": "a calculated one from the Open Quantum Materials Database"}, "ground_state": {"method": "r²SCAN", "program": "our DFT code", "energy_above_hull_meV_per_atom": 80, "magnetic_order": "none"}, "notes_on_the_results": {"notes": ["At Pd, a coarser mesh of k-points changes the gradient by 6%.", "By Löwdin's projections, Pd's d orbitals hold 9.35 electrons, and dxy + dx²−y² − (dxz + dyz)/2 − dz² is −0.02, with z along the axis of Vzz. These counts move charge from anions to cations, so they compare only between sites with like neighbours, and to about 0.03 electron. A positive imbalance makes Vzz more positive, but uneven p orbitals, which aren't counted, often outweigh it.", "At Sr, Sn1 and Sn2, a coarser mesh of k-points may change the gradient by up to a quarter, or by 0.04 × 10²¹ V/m² where it is small."]}, "run_times": {"this_property": ["Our DFT code, r²SCAN single point with electric field gradients (11 atoms, 9×9×9 k-mesh): 15 s on 16 vCPUs (AMD EPYC).", "Our DFT code, r²SCAN single point with electric field gradients (11 atoms, 7×7×7 k-mesh): 28 s on 4 vCPUs (AMD EPYC).", "Our DFT code, r²SCAN single point (11 atoms, 7×7×7 k-mesh): 37 s on 4 vCPUs (AMD EPYC).", "Together these used 8.3 vCPU-minutes."]}}